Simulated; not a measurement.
{"formula": "K2TlTiBr6", "space_group": "P-1", "property": "magnetic ground state among collinear orders", "method": {"name": "r²SCAN+U+rVV10 (U = 1.4 eV on Ti)", "program": "dft", "known_error": "On oxides and halides with a U in our tests, it told rightly whether a magnet has a net moment or is an antiferromagnet in 158 of 184, missed measured ordered moments by 0.3 μB on average, and gave an order to 10 of 11 that really have none. Its competing phases and elements may have used any of our builds. Put on one zero, their energies agreed within 0.13 meV per atom in nine of ten, but about one magnetic run in fifty ended in another state."}, "notes": ["The moments are spins alone, and a site's is that within a sphere whose radius is about 0.4 of its atom's shortest bond.", "The values with spin–orbit coupling rest on a further run, with no atom moved and the spins started along c. All the others leave it out.", "In our tests on five chlorides and bromides, the gap in r²SCAN with a U was up to 1.5 eV too narrow.", "A U can give moments to a compound with one d electron that really has none, as it does the metal SrVO₃, and VO₂, whose ions really pair.", "With a U, an order of the d orbitals can distort a crystal far more than it really does."], "caution": "Some of these results are doubtful; see the notes after them.", "structure": {"cell": {"a": 7.445, "b": 7.66, "c": 7.671, "alpha": 64.61, "beta": 64.69, "gamma": 64.33}, "sites": [["K", "2i", 0.2675, 0.2749, 0.2605], ["Tl", "1a", 0, 0, 0], ["Ti", "1h", 0.5, 0.5, 0.5], ["Br", "2i", 0.1726, 0.6928, 0.376], ["Br", "2i", 0.2899, 0.6234, 0.8228], ["Br", "2i", 0.3839, 0.1752, 0.6933]], "relaxed_in": "r²SCAN+U+rVV10 (U = 1.4 eV on Ti)", "starting_structure": "a calculated one from the Alexandria database"}, "values": {"magnetic_order": "ferromagnetic", "kind_of_order_is_decided_in_this_method": false, "net_moment_μB_per_formula_unit": 1.0, "magnetisation_T": 0.034, "site_moments_μB": {"Ti": 0.89}, "with_spin_orbit": {"sizes_of_spin_moments_μB": {"Ti": 0.89}, "net_spin_moment_μB_per_formula_unit": 1.0}, "without_it_on_the_same_k_points": {"sizes_of_spin_moments_μB": {"Ti": 0.89}, "net_spin_moment_μB_per_formula_unit": 1.0}, "list_of_orders": [{"order": "spins opposed in all of the Ti–Ti pairs at 7.44 Å and none at 7.67 Å", "energy_meV_per_magnetic_atom": -0.1}, {"order": "spins opposed in none of the Ti–Ti pairs at 7.44 Å and half at 7.67 Å", "energy_meV_per_magnetic_atom": -0.1}, {"order": "parallel spins", "energy_meV_per_magnetic_atom": 0}, {"order": "spins opposed in all of the Ti–Ti pairs at 7.44 Å and half at 7.67 Å", "energy_meV_per_magnetic_atom": 0.1}]}, "ground_state": {"method": "r²SCAN+U+rVV10", "program": "dft", "energy_above_hull_meV_per_atom": 29}, "notes_on_the_results": {"notes": ["By their coarse meshes of k-points, the list's energies can be several meV off.", "The crystal's relaxation moved far from the starting structure.", "The crystal's relaxation began in space group R3 with 10 atoms in the primitive cell, and didn't keep that symmetry.", "The magnetic order is undecided, since the lowest states are too close to rank with confidence. One of them has opposed spins and no net moment, and the values are for another. The spins lie 7.4 Å or more apart and hardly couple, so they would be paramagnetic at all but the lowest temperatures.", "No state is clearly lower than this one, of those found from 13 collinear starts. The list's distances and energies, per Ti, are from rougher runs with fewer k-points, on the structure relaxed from parallel spins. With the full k-points, and relaxed only where that promised a gain, the best other state lies 0.1 meV per Ti lower. That is so slight that parallel spins are shown by convention. The gap depends on the order: in r²SCAN+U+rVV10 and on the same k-points, another state, with opposed spins and no net moment, has a gap that is 0.16 eV wider. The list leaves out further states, from +0.2 up.", "The electrons with a U may settle in several states, and this is the lowest that a search found in this cell. The orbitals with a U have less symmetry than the starting structure, and the atoms were free to follow."]}}